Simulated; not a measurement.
{"formula": "CeCoGe", "space_group": "P4/nmm", "property": "optical response and colour of a metal", "method": {"name": "r²SCAN", "program": "dft", "known_error": "In our tests on 21 metals, its reflectance near 633 nm missed the measured one by 4 percentage points in the median, but by 19 to 28 in copper, TiN and AuAl₂, and in an earlier test by 38 in VN."}, "notes": ["The spectrum is that of independent particles, without local fields or spin–orbit coupling. The free electrons' damping isn't calculated, but taken as 0.1 eV. The transitions between bands are smeared by 0.1 eV, and their lifetimes, which would smooth peaks and dips, are left out.", "A reflectance is a flat surface's at normal incidence, and the colour is that of its mirror reflection in daylight. They and ε are means over polarisations. The film is free-standing and has that mean ε, and the sunlight is AM1.5G. The sphere is far smaller than the wavelength, and a value for a range is a mean over photon energy. The dip is the lowest clear local minimum from 390 to 750 nm, and its place is only rough.", "These are the figures of the magnetic order that is given, and can change much with that order. The plasma energy and colour can be far off if the moments are false. Correlation, which makes the electrons of a narrow f band heavier, is left out, so the real plasma energies are probably lower. r²SCAN misplaces the f levels of Ce, so the transitions from or to them are unreliable.", "The lowest plasmon is taken as the first energy at which ε₁ rises through zero with an ε₂ under 2, or under 5 if that zero is sharp. The strongest peak of energy loss can lie far higher. Over 8 eV ε₁ often grazes zero, so the plasmon can be many eV wide, and another zero could have counted. Its energy hasn't been tested against measurement.", "The remaining notes are on the crystal's structure and ground state.", "r²SCAN leaves the 4f electron of trivalent Ce at the Fermi level, which can make an insulator a metal. A partly filled 4f shell has several states in r²SCAN, and a calculation can end in one that is up to 0.1 eV per atom above the lowest. r²SCAN puts the magnetic metals Cr, Fe and Co too low in energy beside many of their compounds, so one that has been made can seem unstable, most of all where that element is among its competing phases.", "r²SCAN can give a metal moments that are too large, or that the real one lacks, and can choose the wrong order."], "caution": "The crystal's structure or ground state is in some doubt; see the notes after the results.", "structure": {"origin_choice": 2, "cell": {"a": 4.211, "c": 6.628}, "sites": [["Ce", "2c", 0.25, 0.25, 0.3051], ["Co", "2a", 0.75, 0.25, 0], ["Ge", "2c", 0.25, 0.25, 0.8113]], "relaxed_in": "r²SCAN", "starting_structure": "a measured one from the Crystallography Open Database"}, "values": {"unscreened_plasma_energy_of_free_electrons_eV": 2.65, "least_unscreened_plasma_energy_over_polarisations_eV": 2.19, "polarisation_of_plasmon_and_onset": "across c", "lowest_plasmon_eV": 15.03, "interband_onset_eV": null, "reflectance_percent": {"450 nm": 38, "550 nm": 43, "633 nm": 54, "650 nm": 55}, "permittivity_at_633_nm": {"ε1": -2.2, "ε2": 18}, "dip_in_reflectance": {"wavelength_nm": 460, "reflectance_percent": 38}, "interband_ε2": {"0.5 eV": 29, "0.75 eV": 32, "1 eV": 31, "1.25 eV": 26, "1.5 eV": 21, "2 eV": 16, "3 eV": 11, "5 eV": 9.2}, "plasmonic_quality_−ε1/ε2_at_633_nm": 0.13, "colour_CIELAB": {"L*": 73, "a*": 5, "b*": 8, "C*": 9}, "sunlight_absorbed_by_an_opaque_piece_percent": 49, "daylight_through_a_10_nm_film_percent": 34, "width_of_hyperbolic_range_eV": 0.0, "absorption_of_a_small_sphere_in_water_um2_per_um3": {"400 to 700 nm": 17, "700 to 1350 nm": 5.2}, "mean_interband_ε2_from_800_to_2500_nm": 28}, "ground_state": {"method": "r²SCAN", "program": "dft", "energy_above_hull_meV_per_atom": 9, "magnetic_order": "ferrimagnetic"}, "notes_on_the_results": {"notes": ["The free electrons' plasma energy is 2.65 eV (2.9 across c and 2.2 along c). The plasmon is given for light polarised across c, where the crystal conducts best. That polarisation's ε₁ first rises through zero at 0.41 eV, but with an ε₂ of 39 that is too damped to count as a plasmon. The lowest zero that is sharp, or has little loss, is the plasmon at 15.03 eV.", "Up to 8 eV, the mean ε₂ of the transitions between bands has a local peak of 34 at 0.8 eV. For light polarised across c, the ε₂ of the transitions between bands is already over 1 at 0.3 eV, the lowest energy that is looked at, so no onset is given. A clear window, in which it stays under 1 just above the plasmon, is looked for only where the plasmon lies under 5 eV.", "At 633 nm, depending on the polarisation, it reflects 55% across c and 51% along c, a contrast of 4 points.", "The absorption of a small sphere of it in water has no strong, clear peak between 0.5 and 5 eV, but rises to 48 μm² per μm³ by 5 eV. The sphere's plasmon needs ε₁ near −3.5 and a small ε₂.", "From 5.18 eV to 5.38 eV, ε₁ is negative for one polarisation and positive for another, and that is the widest of several such stretches. But to count as hyperbolic it has to be larger in size than ε₂ in both, and no such range is 0.05 eV wide. Within that stretch it comes nearest at 5.30 eV, where ε is −0.66 + 9.3i across c and 0.73 + 10i along c.", "The remaining notes are on the crystal's structure and ground state.", "Learned potentials relaxed some other structures of this formula and put them higher, and DFT didn't calculate them, so one may still be lower."]}, "run_times": {"this_property": ["r²SCAN single point with independent-particle optics (6 atoms, 720 k-points, 69 empty bands, spin-polarised): 27 min on 4 vCPUs (AMD EPYC)."]}}